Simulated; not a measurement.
{"formula": "Bi2Se2S", "space_group": "Immm", "property": "relaxed structure and formation energy", "method": {"name": "r²SCAN+rVV10", "program": "dft", "known_error": "On compounds with a large volume per atom in our tests, it missed measured formation enthalpies by 0.06 eV per atom and volumes by 1.7% on average. Its competing phases and elements may have used one too. Put on one zero, their energies agreed within 0.13 meV per atom in nine of ten, but about one magnetic run in fifty ended in another state."}, "notes": ["A learned potential took the relaxation's first steps, and DFT finished it. No distortion of lower symmetry was looked for, except any that an order of spins or orbitals brings, so the crystal may be unstable against one.", "The hull is built from a list of measured and predicted phases of these elements, in the same method. Most of those were relaxed by a learned potential and then loosely by DFT, which in a few left the potential's cell as it was.", "Without spin–orbit coupling, which lowers free atoms of Tl, Pb, Bi and Po, the cohesive energy is too high.", "The formation energy is relative to rhombohedral Bi, trigonal Se and orthorhombic S₈.", "Without spin–orbit coupling, the gap in r²SCAN+rVV10 of a compound of Pb, Bi or Po can be far wider than the real one, as it is in PbTe and Bi₂Te₃.", "With spin–orbit coupling a gap in r²SCAN+rVV10 is usually too narrow, so it needn't be nearer the real one than the gap without."], "caution": "Some of these results are doubtful; see the notes after them.", "structure": {"cell": {"a": 4.053, "b": 5.861, "c": 12.232}, "sites": [["Bi", "4i", 0, 0, 0.1607], ["Se", "4j", 0.5, 0, 0.3312], ["S", "2b", 0, 0.5, 0.5]], "relaxed_in": "r²SCAN+rVV10", "before_relaxation": {"source": "a calculated one from the Open Quantum Materials Database", "space_group": "Pnnm", "cell": {"a": 5.933, "b": 12.559, "c": 4.099}, "sites": [["Bi", "4g", 0.482, 0.3419, 0], ["Se", "4g", 0.0262, 0.6751, 0], ["S", "2a", 0, 0, 0]]}}, "values": {"formation_energy_eV_per_atom": -0.368, "energy_above_hull_meV_per_atom": 77, "cohesive_energy_eV_per_atom": 3.08, "band_gap_eV": 0.61, "gap_is_direct": false, "least_direct_gap_eV": 0.63, "density_g_per_cm3": 6.95, "volume_Å3_per_atom": 29.06, "magnetic_order": "none", "formation_energy_with_spin_orbit_eV_per_atom": -0.255, "band_gap_with_spin_orbit_eV": 0.0, "states_at_fermi_level_with_spin_orbit_per_eV_per_atom": null, "dimensions_of_bonding": 3, "is_polar": false, "nearest_neighbours_Å": {"Bi–S": 2.82, "Bi–Se": 2.91}, "neighbours": {"Bi": "2 S at 2.82 Å and 4 Se (2 at 2.91 and 2 at 2.93 Å) [BiS₂Se₄ octahedron]", "Se": "4 Bi (2 at 2.91 and 2 at 2.93 Å)", "S": "4 Bi at 2.82 Å"}, "shortest_distances_of_other_pairs_Å": {"Bi–Bi": 3.93}, "lowest_mixture_of_other_formulas": [{"formula": "Bi2Se3", "space_group": "R-3m", "share_of_atoms": 0.667, "formation_energy_eV_per_atom": -0.439, "structure_is_from": "the Materials Project"}, {"formula": "Bi2S3", "space_group": "Pnma", "share_of_atoms": 0.333, "formation_energy_eV_per_atom": -0.454, "structure_is_from": "the Materials Project"}], "energy_above_that_mixture_meV_per_atom": 75}, "notes_on_the_results": {"notes": ["The values with spin–orbit coupling rest on a further run, with no atom moved. All the others leave it out. In our tests on four compounds of Pb, formation energies lay 0.12 eV per atom below measured enthalpies on average without the coupling, and 0.03 below with it. Its states at the Fermi level have no value with spin–orbit coupling, since the mesh of k-points doesn't resolve so few.", "With a gap as narrow as this crystal's, r²SCAN+rVV10 can put the wrong valley lowest, as it does in Ge.", "The crystal's relaxation began in space group Pnnm with 10 atoms in the primitive cell, and ended within 0.03 Å of the higher symmetry of space group Immm.", "Through its 4 Se and 2 S, Bi shares edges with 7 Bi, and corners with 4 Bi (Bi–S/Se–Bi 176 to 180°).", "The crystal lies 77 meV per atom above another structure of this formula, one built by analogy with a form of Bi₂Te₂S, in space group R-3m. That structure has a formation energy of −0.445 eV per atom and 28.0 Å³ per atom, and is listed with 5 atoms in its primitive cell. On its own mesh of k-points, that structure's gap is 0.6 eV in r²SCAN+rVV10 (a full calculation, which looks between those k-points, may find it up to 1 eV narrower, or closed).", "No moments survive from a start with parallel spins.", "The band gap is indirect, from a point near k = (0.02, 0.58, 0.02) to the zone-boundary point k = (0.5, 0.5, 0). The least direct gap lies at the zone-boundary point k = (0.5, 0.5, 0). Here k is in the reciprocal axes of the conventional cell.", "With spin–orbit coupling any gap is at most 0.03 eV."]}, "run_times": {"relaxation_and_ground_state": ["The learned potential PET-MAD, first guess at the structure, which DFT may not use (10 atoms): 14 s on 4 vCPUs (AMD EPYC).", "r²SCAN+rVV10 single point, 4 runs: from 7 s (5 atoms, 64 k-points, spin-polarised) to 23 s (10 atoms, 32 k-points, spin-polarised) on 4 vCPUs (AMD EPYC), summing to 45 s.", "r²SCAN+rVV10 relaxation, 2 runs (10 atoms): 10 s (140 k-points, 4 steps) and 18 s (64 k-points, 10 steps) on 16 vCPUs (AMD EPYC).", "r²SCAN+rVV10 relaxation (5 atoms, 128 k-points, 4 steps): 10 s on 4 vCPUs (AMD EPYC).", "r²SCAN+rVV10 single point with band energies, 4 runs (5 atoms, 144 k-points): from 7 s (bands at 15 k-points) to 14 s (bands at 164 k-points) on 4 vCPUs (AMD EPYC), summing to 36 s.", "r²SCAN+rVV10+SOC single point with band energies (5 atoms, 72 k-points, bands at 10 k-points): 13 s on 4 vCPUs (AMD EPYC).", "r²SCAN+rVV10+SOC single point with band energies (5 atoms, 72 k-points, with a search for the band edges over many further k-points): 13 s on 16 vCPUs (AMD EPYC).", "r²SCAN+rVV10+SOC single point with density of states (5 atoms, 135 k-points, 1,080-point k-mesh for the density of states): 18 s on 16 vCPUs (AMD EPYC).", "Together these used 24 vCPU-minutes."]}}